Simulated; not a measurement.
{"formula": "MoS2", "space_group": "P6_3/mmc", "property": "a dopant's or impurity's charge states, levels and formation energy", "of": {"defect": "I on S's site"}, "series": ["Guests on S's site in MoS2 (P6_3/mmc)", "I on S's site in different crystals"], "results": {"r²SCAN+rVV10": {"method": {"name": "r²SCAN+rVV10 supercell at one k-point, searched from several starting structures in PBEsol, corrected for its size, and set against HSE06's band edges, with the energies of the states that are stable or nearly so from a larger supercell of 114 atoms at four k-points", "program": "VASP 6.6.1 for the supercells and the alignment of the band edges, and our DFT code for the host's permittivities, gap in HSE06 and competing phases, with our own scripts for the search, the relaxations and the size correction", "known_error": "As it's run here, 16 levels of single donors were 0.12 eV from measured ones on average, or 39% of their mean depth. It gave no value for 4 more, which may be the harder ones. The tests of the method as it's run here weren't blind: the calculation, and our rules for which values count, were refined after results on those cases had been seen, though nothing was fitted to them. With earlier builds and no larger supercell, a blind test missed our pass mark on 20 donors, whose depths were 0.15 eV from measured ones on average (75% of the mean depth). Formation energies were checked only for 8 interstitial 3d metals in Si, and were 0.43 eV (16%) from measured ones on average, and mostly too low.", "formation_energies": "They are VASP's, all lowered by 0.01 eV, which is our DFT code's difference from it on single points at a charge of +1, each with its own elements. That is because VASP's PAW files here are lighter."}, "values": {"host_band_gap_in_HSE06_eV": 1.48, "stable_charges": [1, 0, -1], "transition_levels": [{"charges": "+1/0", "above_valence_band_eV": 1.06, "below_conduction_band_eV": 0.42}, {"charges": "0/-1", "above_valence_band_eV": 1.34, "below_conduction_band_eV": 0.14}], "formation_energy_with_fermi_level_at_valence_band_top_eV": {"+1": 1.08, "0": 2.15, "-1": 3.49}, "formation_energy_with_fermi_level_in_mid_gap_eV": 1.82, "growth_for_these_energies": {"favours_the_defect": "most", "chemical_potentials_from_elements_at_0_K_eV": {"I": -1.06, "S": -1.49}, "in_equilibrium_with": ["I₂ gas at 1000 K and 1 bar", "elemental Mo"]}, "unpaired_electrons": {"+1": 0, "0": 1, "-1": 2}, "capture_of_a_carrier": {"check_of_the_relaxation_energy": {"method": "r²SCAN+rVV10 in VASP, on its own structures, corrected for each cell's size", "in_the_first_supercell_at_one_k_point_eV": 0.05, "in_114_atoms_with_four_k_points_eV": 0.07}, "charge_before": 0, "captures": "hole", "zero_phonon_line_eV": 1.06, "relaxation_energy_eV": 0.05, "mean_phonon_energy_meV": null, "huang_rhys_factor": null, "classical_barrier_to_nonradiative_capture_eV": null, "emission_peak_if_radiative_eV": 1.01, "emission_width_at_300_K_eV": 0.12}}, "bader_charges": {"method": "Bader's partition of r²SCAN+rVV10's density in our DFT code, on VASP's structures and spins, in units of e. They are usually much smaller than formal charges.", "by_the_cell's_charge": {"+1": {"guest": -0.05, "atom_that_it_replaces": -0.66, "nearest_neighbours": [{"element": "Mo", "count": 3, "mean_charge": 1.25, "in_the_perfect_crystal": 1.32}, {"element": "S", "count": 6, "mean_charge": -0.65, "in_the_perfect_crystal": -0.66}]}, "0": {"guest": -0.13, "atom_that_it_replaces": -0.66, "nearest_neighbours": [{"element": "Mo", "count": 3, "mean_charge": 1.22, "in_the_perfect_crystal": 1.32}, {"element": "S", "count": 9, "mean_charge": -0.68, "in_the_perfect_crystal": -0.66}]}, "−1": {"guest": -0.2, "atom_that_it_replaces": -0.66, "nearest_neighbours": [{"element": "Mo", "count": 3, "mean_charge": 1.2, "in_the_perfect_crystal": 1.32}, {"element": "S", "count": 9, "mean_charge": -0.7, "in_the_perfect_crystal": -0.66}]}}}, "second_code": {"method": "Our DFT code repeated the stable states in r²SCAN+rVV10 as single points on VASP's structures and spins, with its own PAW files and its own energies of the elements. It then searched each for a lower electronic state, with the spin free and the atoms held. The structures, the band edges, any change in a larger supercell and any hydrogen-like estimate are taken from the first calculation, so those aren't checked.", "levels_above_valence_band": {"(+1/0)": {"VASP_eV": 1.06, "dft_eV": 1.06, "difference_as_percent_of_the_gap": -0.3}, "(0/−1)": {"VASP_eV": 1.34, "dft_eV": 1.33, "difference_as_percent_of_the_gap": -0.8}}, "formation_energy_from_the_elements_in_mid_gap": {"VASP_eV": 2.26, "dft_eV": 2.25, "difference_as_percent": -0.5}, "search_by_charge": {"+1": "It found no state more than 0.05 eV lower.", "0": "It found no state more than 0.05 eV lower.", "−1": "It found no state more than 0.05 eV lower."}}, "g0w0": {"method": "Our DFT code ran G₀W₀ from r²SCAN, without spin–orbit coupling, on the host's own cell, with a k-mesh of 5×5×2, and on the defect's closed shells, with the supercell's 54 sites and one k-point. A closed shell's quasiparticle gives the level with the atoms held, and our own code corrects that for the cell's size, taking its charge as a point. It also adds the change that treating the layers as dielectric slabs makes to r²SCAN+rVV10's level in that cell. VASP's energy of the relaxation that follows is added where an electron leaves, and subtracted where one arrives. A level that takes several electrons at once is the mean of its steps. These levels weren't converged in the cell's size or checked against measurements, and a d or f level can depend strongly on the functional from which G₀W₀ starts.", "host's_gap_eV": 1.41, "levels": {"(+1/0)": {"r²SCAN+rVV10's_level_as_percent_of_HSE06's_gap": 72, "G₀W₀'s_level_above_its_valence_band_eV": 1.01, "as_percent_of_its_gap": 71, "steps": [{"from_charge": 1, "to_charge": 0, "G₀W₀'s_level_with_the_atoms_held_eV": 1.08, "r²SCAN+rVV10's_relaxation_energy_eV": 0.06, "change_in_a_larger_supercell_eV": -0.01}]}}}}, "HSE06": {"method": {"name": "HSE06 supercell at one k-point, with the atoms relaxed from where r²SCAN+rVV10 left them after a search in PBEsol, and corrected for its size, with r²SCAN+rVV10's changes of energy in a larger supercell of 114 atoms at four k-points", "program": "Our DFT code, after the semilocal runs in VASP 6.6.1, with our own scripts for the search, the relaxations and the size correction", "known_error": "As it's run here, 19 levels of single donors were 0.10 eV from measured ones on average, or 32% of their mean depth. It gave no value for 1 more, which may be the harder ones. The tests of the method as it's run here weren't blind: the calculation, and our rules for which values count, were refined after results on those cases had been seen, though nothing was fitted to them. With an earlier build of VASP, no larger supercell and the atoms held, a blind test missed our pass mark on 20 donors, whose depths were 0.13 eV from measured ones on average (59% of the mean depth)."}, "values": {"host_band_gap_eV": 1.35, "stable_charges": [1, 0, -1], "transition_levels": [{"charges": "+1/0", "above_valence_band_eV": 0.95, "below_conduction_band_eV": 0.4}, {"charges": "0/-1", "above_valence_band_eV": 1.25, "below_conduction_band_eV": 0.1}], "capture_of_a_carrier": {"check_of_the_relaxation_energy": {"method": "r²SCAN+rVV10 in VASP, on its own structures, corrected for each cell's size", "in_the_first_supercell_at_one_k_point_eV": 0.05, "in_114_atoms_with_four_k_points_eV": 0.07}, "charge_before": 0, "captures": "hole", "zero_phonon_line_eV": 0.95, "relaxation_energy_eV": 0.16, "mean_phonon_energy_meV": 28, "huang_rhys_factor": 5.5, "classical_barrier_to_nonradiative_capture_eV": 1.01, "emission_peak_if_radiative_eV": 0.79, "emission_width_at_300_K_eV": 0.22}}}, "DD-RSH-CAM": {"method": {"name": "DD-RSH-CAM supercell at one k-point, with the atoms relaxed from where r²SCAN+rVV10 left them after a search in PBEsol, and corrected for its size, with r²SCAN+rVV10's changes of energy in a larger supercell of 114 atoms at four k-points", "program": "Our DFT code, after the semilocal runs in VASP 6.6.1, with our own scripts for the search, the relaxations and the size correction", "known_error": "As it's run here, 20 levels of single donors were 0.15 eV from measured ones on average, or 50% of their mean depth, and mostly too deep. The tests of the method as it's run here weren't blind: the calculation, and our rules for which values count, were refined after results on those cases had been seen, though nothing was fitted to them. With an earlier build of VASP, no larger supercell and the atoms held, a blind test missed our pass mark on 17 donors, whose depths were 0.19 eV from measured ones on average (79% of the mean depth)."}, "values": {"host_band_gap_eV": 1.38, "stable_charges": [1, 0, -1], "transition_levels": [{"charges": "+1/0", "above_valence_band_eV": 0.93, "below_conduction_band_eV": 0.45}, {"charges": "0/-1", "above_valence_band_eV": 1.21, "below_conduction_band_eV": 0.16}], "capture_of_a_carrier": {"check_of_the_relaxation_energy": {"method": "r²SCAN+rVV10 in VASP, on its own structures, corrected for each cell's size", "in_the_first_supercell_at_one_k_point_eV": 0.05, "in_114_atoms_with_four_k_points_eV": 0.07}, "charge_before": 0, "captures": "hole", "zero_phonon_line_eV": 0.93, "relaxation_energy_eV": 0.15, "mean_phonon_energy_meV": 28, "huang_rhys_factor": 5.5, "classical_barrier_to_nonradiative_capture_eV": 0.97, "emission_peak_if_radiative_eV": 0.77, "emission_width_at_300_K_eV": 0.22}}}}, "agreement": "The functionals r²SCAN+rVV10, HSE06 and DD-RSH-CAM agree that this defect can turn positive (a donor level) or negative (an acceptor level), and that it is stable at a charge of +1, 0 and −1. A level counts here however deep it is, and needn't dope the crystal. Of the levels that can be compared, (+1/0) differs most: r²SCAN+rVV10, HSE06 and DD-RSH-CAM put it 72%, 70% and 67% of the way up their gaps, and differ by 5% of the gap. These results aren't independent: the hybrids start from r²SCAN+rVV10's structures and spins, or from each other's, and try no other charge, and r²SCAN+rVV10 takes HSE06's band edges.", "formation_energy_from_the_elements_in_mid_gap": {"about": "The guest comes from its element at 0 K, and any atom that it replaces returns to its own, so no compound limits their chemical potentials. The Fermi level is in the middle of HSE06's gap, and each method has its own lowest charge there. The elements have r²SCAN's structures and magnetic orders in each method, but for weak moments and moves worth under 0.05 eV, and any change that r²SCAN found in a larger supercell is added in each. Unless it's noted otherwise, the r²SCAN and rev-vdW-DF2 values are VASP's, shifted by our DFT code's difference from it on single points in r²SCAN. The HSE06 value comes from the same code and supercells as its levels, with no dispersion forces. The rev-vdW-DF2 value comes from single points in VASP on r²SCAN's structures and spins, at each charge within 0.5 eV of the lowest in r²SCAN. HSE06's and rev-vdW-DF2's formation energies haven't been checked against measurements.", "r²SCAN+rVV10": {"program": "VASP, shifted towards our DFT code", "charge": 1, "energy_eV": 2.25}, "HSE06": {"program": "our DFT code", "charge": 1, "energy_eV": 2.26, "by_charge_with_fermi_level_at_valence_band_top_eV": {"+1": 1.59, "0": 2.54, "−1": 3.78}}, "rev-vdW-DF2": {"program": "VASP, shifted towards our DFT code", "charge": 1, "energy_eV": 2.19}, "agreement": {"on_the_sign": "they agree", "spread_eV": 0.07, "spread_as_percent_of_the_mean_size": 3}}, "explaining_quantities": {"about": "These are for the first supercell, and the charges that came out stable, except those whose energy is only an estimate. Each functional relaxes from the last one's structure, and stops once it's predicted to gain under 8 meV more (16 in r²SCAN, after its first step), so distances may be a few hundredths of an Å off its own minimum, or still the last one's. One k-point can split bonds that should be equal, by as much as 6% for a soft centre in a narrow gap, and so a splitting of that size doesn't show a real distortion. A guest's move off its site may be false too. Orbitals are Kohn–Sham ones at the supercell's one k-point, which misses the band edges, and count from that functional's own valence-band top with no correction for the cell's charge, so they aren't transition levels. The nearest atoms needn't all be bonded.", "host_band_edges_on_r²SCAN+rVV10's_structure_with_the_mean_potentials_aligned": {"r²SCAN+rVV10": {"valence_band_top_eV": 0.0, "conduction_band_bottom_eV": 1.02}, "HSE06": {"valence_band_top_eV": -0.29, "conduction_band_bottom_eV": 1.19}}, "host_static_permittivity_in_r²SCAN_principal_values": [5.8, 14.8, 14.8], "r²SCAN+rVV10": {"moments_and_shares": "within VASP's atomic spheres", "nearest_atoms_of_the_replaced_atom_Å": {"Mo": [2.4, 2.4, 2.4]}, "by_charge": {"+1": {"no_atom_moved_in_this_functional": true, "nearest_atoms_Å": {"Mo": [2.71, 2.72, 2.72], "S": [3.24, 3.24, 3.24, 3.24, 3.25, 3.25, 3.31, 3.31, 3.31]}, "guest_off_its_site_Å": 0.37, "largest_move_of_a_host_atom_Å": 0.08, "the_cell's_moment_μB": 0, "highest_filled_orbital": {"eV": -0.38, "percent_on_the_guest": 0}, "lowest_empty_orbital": {"eV": 0.86, "percent_on_the_guest": 8}}, "0": {"no_atom_moved_in_this_functional": true, "nearest_atoms_Å": {"Mo": [2.73, 2.79, 2.79], "S": [3.22, 3.23, 3.23, 3.24, 3.26, 3.27, 3.27, 3.29, 3.3]}, "guest_off_its_site_Å": 0.41, "largest_move_of_a_host_atom_Å": 0.1, "the_cell's_moment_μB": 1, "moment_on_the_guest_μB": 0.06, "highest_filled_orbital": {"eV": 0.86, "percent_on_the_guest": 9}, "lowest_empty_orbital": {"eV": 1.08, "percent_on_the_guest": 8}}, "-1": {"no_atom_moved_in_this_functional": true, "nearest_atoms_Å": {"Mo": [2.8, 2.82, 2.84], "S": [3.24, 3.24, 3.24, 3.24, 3.25, 3.26, 3.26, 3.26, 3.26]}, "guest_off_its_site_Å": 0.43, "largest_move_of_a_host_atom_Å": 0.13, "the_cell's_moment_μB": 2, "moment_on_the_guest_μB": 0.1, "highest_filled_orbital": {"eV": 1.0, "percent_on_the_guest": 8}, "lowest_empty_orbital": {"eV": 1.3, "percent_on_the_guest": 2}}}}, "HSE06": {"moments_and_shares": "Hirshfeld's and Voronoi's, in our DFT code", "nearest_atoms_of_the_replaced_atom_Å": {"Mo": [2.39, 2.39, 2.39]}, "by_charge": {"+1": {"no_atom_moved_in_this_functional": true, "nearest_atoms_Å": {"Mo": [2.7, 2.7, 2.7], "S": [3.24, 3.24, 3.24, 3.24, 3.25, 3.25, 3.34, 3.34, 3.35]}, "guest_off_its_site_Å": 0.37, "largest_move_of_a_host_atom_Å": 0.08, "the_cell's_moment_μB": 0, "highest_filled_orbital": {"eV": -0.41, "percent_on_the_guest": 0}, "lowest_empty_orbital": {"eV": 1.29, "percent_on_the_guest": 9}}, "0": {"nearest_atoms_Å": {"Mo": [2.73, 2.73, 2.87], "S": [3.2, 3.2, 3.24, 3.26, 3.27, 3.3, 3.3, 3.31, 3.36]}, "guest_off_its_site_Å": 0.41, "largest_move_of_a_host_atom_Å": 0.16, "the_cell's_moment_μB": 1, "moment_on_the_guest_μB": 0.11, "highest_filled_orbital": {"eV": 0.68, "percent_on_the_guest": 14}, "lowest_empty_orbital": {"eV": 1.57, "percent_on_the_guest": 8}}, "-1": {"nearest_atoms_Å": {"Mo": [2.82, 2.84, 2.85], "S": [3.24, 3.24, 3.24, 3.25, 3.25, 3.26, 3.29, 3.29, 3.29]}, "guest_off_its_site_Å": 0.44, "largest_move_of_a_host_atom_Å": 0.15, "the_cell's_moment_μB": 2, "moment_on_the_guest_μB": 0.19, "highest_filled_orbital": {"eV": 1.04, "percent_on_the_guest": 12}, "lowest_empty_orbital": {"eV": 1.63, "percent_on_the_guest": 0}}}}, "DD-RSH-CAM": {"moments_and_shares": "Hirshfeld's and Voronoi's, in our DFT code", "nearest_atoms_of_the_replaced_atom_Å": {"Mo": [2.39, 2.39, 2.39]}, "by_charge": {"+1": {"no_atom_moved_in_this_functional": true, "nearest_atoms_Å": {"Mo": [2.7, 2.7, 2.7], "S": [3.24, 3.24, 3.24, 3.24, 3.25, 3.25, 3.34, 3.35, 3.35]}, "guest_off_its_site_Å": 0.37, "largest_move_of_a_host_atom_Å": 0.08, "the_cell's_moment_μB": 0, "highest_filled_orbital": {"eV": -0.4, "percent_on_the_guest": 0}, "lowest_empty_orbital": {"eV": 1.31, "percent_on_the_guest": 9}}, "0": {"nearest_atoms_Å": {"Mo": [2.73, 2.73, 2.87], "S": [3.2, 3.2, 3.24, 3.26, 3.27, 3.3, 3.3, 3.31, 3.35]}, "guest_off_its_site_Å": 0.41, "largest_move_of_a_host_atom_Å": 0.16, "the_cell's_moment_μB": 1, "moment_on_the_guest_μB": 0.11, "highest_filled_orbital": {"eV": 0.63, "percent_on_the_guest": 14}, "lowest_empty_orbital": {"eV": 1.56, "percent_on_the_guest": 9}}, "-1": {"nearest_atoms_Å": {"Mo": [2.82, 2.84, 2.86], "S": [3.24, 3.24, 3.24, 3.25, 3.25, 3.26, 3.29, 3.29, 3.29]}, "guest_off_its_site_Å": 0.45, "largest_move_of_a_host_atom_Å": 0.15, "the_cell's_moment_μB": 2, "moment_on_the_guest_μB": 0.18, "highest_filled_orbital": {"eV": 0.96, "percent_on_the_guest": 12}, "lowest_empty_orbital": {"eV": 1.65, "percent_on_the_guest": 0}}}}}, "structure": {"host": {"relaxed_in": "r²SCAN+rVV10", "relaxed_by": "our DFT code", "cell": {"a": 3.173, "c": 12.436}, "sites": [["Mo", "2c", "1/3", "2/3", 0.25], ["S", "4f", "1/3", "2/3", 0.6249]], "starting_structure": "a measured one from the Crystallography Open Database"}, "defect_in_r²SCAN+rVV10": {"supercell_vectors_Å": [[9.52, 0.0, 0.0], [4.76, 8.244, 0.0], [0.0, 0.0, 12.436]], "the_16_nearest_atoms_from_the_guest_by_charge_Å": {"+1": [["Mo", -1.62, -0.94, 1.96], ["Mo", 0.0, 1.88, 1.96], ["Mo", 1.63, -0.94, 1.96], ["S", 1.6, 2.78, 0.43], ["S", 3.21, 0.0, 0.43], ["S", -3.21, 0.0, 0.43], ["S", -1.61, 2.78, 0.43], ["S", -1.61, -2.79, 0.43], ["S", 1.61, -2.79, 0.42], ["S", 0.0, 1.84, -2.75], ["S", -1.6, -0.93, -2.75], ["S", 1.6, -0.93, -2.75], ["S", 0.0, -0.01, 3.45], ["Mo", -3.17, 1.83, 1.99], ["Mo", 0.0, -3.66, 1.99], ["Mo", 3.17, 1.83, 1.99]], "0": [["Mo", 0.0, 1.86, 2.0], ["Mo", 1.64, -0.97, 2.03], ["Mo", -1.64, -0.97, 2.04], ["S", 1.61, 2.75, 0.47], ["S", 3.19, -0.03, 0.48], ["S", -1.62, 2.75, 0.47], ["S", -3.2, -0.04, 0.48], ["S", 0.0, 1.81, -2.71], ["S", -1.61, -2.8, 0.48], ["S", 1.6, -2.81, 0.48], ["S", 1.6, -0.95, -2.72], ["S", -1.6, -0.96, -2.72], ["S", 0.0, -0.03, 3.5], ["Mo", -3.17, 1.79, 2.03], ["Mo", 3.17, 1.8, 2.03], ["Mo", 0.0, -3.69, 2.03]], "-1": [["Mo", -1.63, -0.94, 2.08], ["Mo", 1.64, -0.96, 2.09], ["Mo", -0.02, 1.92, 2.09], ["S", 3.19, 0.0, 0.53], ["S", -3.2, -0.01, 0.52], ["S", -1.61, -2.76, 0.52], ["S", 1.59, 2.77, 0.53], ["S", 1.6, -2.78, 0.51], ["S", -1.61, 2.79, 0.51], ["S", -1.6, -0.91, -2.69], ["S", 0.0, 1.85, -2.69], ["S", 1.6, -0.91, -2.69], ["S", 0.0, 0.01, 3.55], ["Mo", 0.0, -3.65, 2.07], ["Mo", -3.17, 1.84, 2.07], ["Mo", 3.18, 1.85, 2.07]]}}}, "notes": {"on all the methods": ["Charges from +1 to −3 were calculated, in a supercell of 54 atoms whose images lie 9.5 Å apart. There, at one mean-value k-point, away from Γ, VASP relaxed 27 defect structures with PBEsol, and then, with r²SCAN+rVV10, the best at each charge that the defect held. A relaxation stops, often at its first step in the second functional, once it is predicted to gain under 4 meV more in the first or 8 meV in the second (16 after its first step), and that gain is counted. One that runs out of steps may have up to 50 meV left. The size correction (after Kumagai and Oba) uses a static permittivity of 5.8 to 14.8 by axis. That correction takes the crystal as uniform, and served for the search's comparisons of sites, structures and spins in PBEsol and r²SCAN+rVV10, and for relaxation energies. For the formation energies and levels it was then replaced, in each functional and supercell, by a like correction for a Gaussian charge in a stack of dielectric slabs, one for each layer, with 0.7 Å of vacuum between them and the same overall permittivities. That includes a dipole across the nearest gap between layers, whose size was matched to the far atoms' potentials. None of the tests against measurements used the slabs. Of the structures in PBEsol, 12 began from random distortions, at charges of +1, 0 and −1. Where PBEsol left other forms near the best there, the lowest few were relaxed in r²SCAN+rVV10 too. That stage found no clearly lower state that is counted.", "Each layer's mean position in its plane was held, since in a supercell one defect can make whole layers slide, as it couldn't in a large crystal.", "Only the nearest neighbours are listed, so longer bonds may be left out.", "Every value leaves out spin–orbit coupling, which in r²SCAN+rVV10 hardly changes the host's gap.", "The host was relaxed with its symmetry kept. On a coarser k-mesh that both codes took, VASP's gap with the supercell's PAW files differs from our DFT code's in HSE06 by +0.013 eV (+0.9%), and in DD-RSH-CAM by +0.011 eV (+0.7%).", "DD-RSH-CAM's share of exact exchange comes from the electronic permittivity in r²SCAN, and wasn't made self-consistent. Fitted to the screening in the random-phase approximation on r²SCAN's bands, its inverse range is 1.39 Å⁻¹.", "The search can still miss a lower structure. In 91 settled defects of a random sample, twelve further random starting structures at each charge that they held lowered the least energy at some Fermi level by over 0.1 eV in 11, in r²SCAN's first supercell. The median of those falls was 0.4 eV (17% of the gap), and the largest 1.9 eV. Counting unstable charges too, 27 of 424 states fell by over 0.1 eV. This record's values include no such further random structures.", "To scale any error here, 0.1 eV is 6.8% of this crystal's gap in HSE06. The tests and other runs of ours that the methods' notes cite mostly used earlier builds of the programs."], "on r²SCAN+rVV10": ["Aligned by the mean electrostatic potential, HSE06's valence-band top lies 0.29 eV below r²SCAN+rVV10's, and its conduction-band bottom 0.17 eV above r²SCAN+rVV10's, whose gap is 1.02 eV with the supercell's settings. Unless it is said below, a deep level stays put while those edges move, so its depth changes by that edge's shift.", "With r²SCAN+rVV10, VASP also relaxed the states that are stable or nearly so in a larger supercell, of 114 atoms whose images lie 13.8 Å apart, and corrected them likewise. That changed their energies by −0.02 eV at +1, −0.03 eV at 0, +0.01 eV at 0 with the electron trapped and −0.07 eV at −1. In that cell they and the perfect crystal were last relaxed with four k-points in place of one, which by itself changed their energies by up to 0.02 eV, except that a state with a trapped or a widely spread carrier kept one, and takes that change from a state without it. The results include those changes, while the structures and the relaxation that follows a capture are the first cell's. Any other charge takes the change of the nearest one that was repeated without a trapped carrier. Counting from the valence-band top, the first cell alone gave (+1/0) at 1.07 eV; (0/−1) at 1.38 eV.", "At a charge of +1, it has 3 Mo at 2.72 Å and 6 S at 3.24 Å, where S had 3 Mo at 2.40 Å and 6 S at 3.17 Å, and lies 0.4 Å off the site. At a charge of 0, with one unpaired electron and 64% of the atoms' spin on two Mo, it has 3 Mo at 2.73 to 2.79 Å and 9 S at 3.22 to 3.30 Å, where S had 3 Mo at 2.40 Å and 6 S at 3.17 Å, and lies 0.4 Å off the site. At a charge of −1, with two unpaired electrons and 71% of the atoms' spin on three Mo, it has 3 Mo at 2.80 to 2.84 Å and 9 S at 3.24 to 3.26 Å, where S had 3 Mo at 2.40 Å and 6 S at 3.17 Å, and lies 0.4 Å off the site.", "At a charge of 0 the defect can capture a hole from the valence-band top, which frees 1.06 eV. The atoms then move, by 0.9 amu^½ Å in mass-weighted distance, and give 0.05 eV to phonons, so the emission peaks at 1.01 eV. They relax too little within the cell for the phonons' energy to be told from noise, but by a classical estimate the band is 0.12 eV wide at half its height at 300 K. As it came, that energy is 31 meV, for a Huang–Rhys factor of 1.6, which is only for information. The two states' parabolas cross 5.1 eV up, which is the classical barrier to capture without light. Any error in HSE06's gap passes into these energies. With so little relaxation the barrier can't be told from noise either. In our tests of an earlier version of this method in GaN, emission peaks were 0.15 to 0.9 eV too low, or 4 to 26% of its gap.", "With the Fermi level at the valence-band top, the formation energy is 8.07 eV at a charge of −3. By these runs that charge is never stable, and in a larger cell the defect may not keep it.", "I₂ is taken as no richer than at 1000 K and 1 bar, and all else is at 0 K.", "The supercell's shape and volume were held, and the strain around this I reaches its images, so the formation energies may be too high or too low.", "The level (0/−1) lies inside r²SCAN's own conduction band, and would leave the gap if it moved with that edge to HSE06's.", "The chemical potentials rest on energies at 0 K in r²SCAN+rVV10, by our DFT code, of the elements, the host and any competing phases, each relaxed within its symmetry and searched for lower magnetic states in small cells. Those phases were picked from lists of known and predicted crystals by earlier calculations and learned potentials' estimates, so one may have been missed. Unmeasured cells that seem to be only the host with a little of the guest weren't counted."], "on HSE06": ["Our DFT code then relaxed the perfect cell and five of the defect's structures in HSE06, on the same lattice but without dispersion forces. The perfect cell's atoms moved by up to 0.02 Å, which gained 0.14 eV, and the defect's structures were given the same moves beforehand. The valence-band top and the gap of 1.35 eV are HSE06's by our DFT code for the crystal's own cell, whose atoms were relaxed likewise, but on a k-mesh and with its symmetry kept. That narrowed the gap by 0.13 eV.", "At each structure's end our DFT code searched for a lower electronic state, with the net spin free. The atoms were held in that search, so it can miss a state that is lower only once they have moved. For the states that count it found none more than 0.03 eV lower.", "With r²SCAN+rVV10, VASP also relaxed the states that are stable or nearly so in a larger supercell, of 114 atoms whose images lie 13.8 Å apart, and corrected them likewise. That changed their energies by −0.02 eV at +1, −0.03 eV at 0 and −0.07 eV at −1. In that cell they and the perfect crystal were last relaxed with four k-points in place of one, which by itself changed their energies by up to 0.02 eV, except that a state with a trapped or a widely spread carrier kept one, and takes that change from a state without it. HSE06 wasn't run in that cell, and its energies at those charges are given the same changes. Any other charge takes the change of the nearest one that was repeated without a trapped carrier. Where its own electron is spread and not trapped, that state takes the change of the one without it.", "As the Fermi level rises through the gap, the defect's charge goes from +1 to 0, then −1. (+1/0) lies 0.95 eV above the valence-band top and 0.40 eV below the conduction-band bottom. (0/−1) lies 1.25 eV above the valence-band top and 0.10 eV below the conduction-band bottom.", "Counting from the valence-band top, the study from r²SCAN+rVV10's energies, in HSE06's gap of 1.48 eV on r²SCAN's structure, has (+1/0) at 1.06 eV; (0/−1) at 1.34 eV.", "At a charge of +1, it has 3 Mo at 2.70 Å and 6 S at 3.24 Å, where S had 3 Mo at 2.39 Å and 6 S at 3.17 Å, and lies 0.4 Å off the site. At a charge of 0, with one unpaired electron and 47% of the atoms' spin on one Mo, it has 3 Mo at 2.73 to 2.87 Å and 8 S at 3.20 to 3.31 Å, where S had 3 Mo at 2.39 Å and 6 S at 3.17 Å, and lies 0.4 Å off the site. At a charge of −1, with two unpaired electrons and 68% of the atoms' spin on three Mo, it has 3 Mo at 2.82 to 2.85 Å and 9 S at 3.24 to 3.29 Å, where S had 3 Mo at 2.39 Å and 6 S at 3.17 Å, and lies 0.4 Å off the site.", "In HSE06 some of the charge is in a band at a charge of −3, so that state is left out.", "The defect's own relaxation in HSE06 gained 0.00 eV at +1, 0.01 eV at 0 and 0.02 eV at −1.", "At a charge of 0 the defect can capture a hole from the valence-band top, which frees 0.95 eV. The atoms then move, by 1.6 amu^½ Å in mass-weighted distance, and give 0.16 eV to phonons, so the emission peaks at 0.79 eV. By the forces that set off that motion, the phonons' mean energy is 28 meV, and so the Huang–Rhys factor is 5.5. That makes the band 0.16 eV wide at half its height in the cold, and 0.22 eV at 300 K. The two states' parabolas cross 1.0 eV up, which is the classical barrier to capture without light. Any error in HSE06's gap passes into these energies. Stiff modes rule the phonons' mean energy, so the Huang–Rhys factor is a lower bound. This hybrid's light, as it's calculated here, wasn't checked against measurement.", "The level (0/−1) lies so near the conduction-band bottom that the charge −1 may not be stable."], "on DD-RSH-CAM": ["Our DFT code then relaxed the perfect cell and five of the defect's structures in DD-RSH-CAM, on the same lattice but without dispersion forces. The perfect cell's atoms moved by up to 0.02 Å, which gained 0.14 eV, and the defect's structures were given the same moves beforehand. The valence-band top and the gap of 1.38 eV are DD-RSH-CAM's by our DFT code for the crystal's own cell, whose atoms were relaxed likewise, but on a k-mesh and with its symmetry kept. That narrowed the gap by 0.11 eV. DD-RSH-CAM's share of exact exchange falls from 100% at short range to 8% at long range, which is the inverse of the crystal's electronic permittivity, and is half way between at 0.3 Å. Where a band edge is made of d levels whose shell isn't full, DD-RSH-CAM's gap can be far too wide: by 1 to 3 eV in the monoxides from MnO to NiO (Liu et al., 2020, J. Phys.: Condens. Matter 32, 015502). In our tests it is 0.7 eV too wide in TiO₂, whose shell is empty, and in LiCoO₂, whose cobalt has no moment, it is 6.5 eV where HSE06 gives 4.2.", "At each structure's end our DFT code searched for a lower electronic state, with the net spin free. The atoms were held in that search, so it can miss a state that is lower only once they have moved. For the states that count it found none more than 0.03 eV lower.", "With r²SCAN+rVV10, VASP also relaxed the states that are stable or nearly so in a larger supercell, of 114 atoms whose images lie 13.8 Å apart, and corrected them likewise. That changed their energies by −0.02 eV at +1, −0.03 eV at 0 and −0.07 eV at −1. In that cell they and the perfect crystal were last relaxed with four k-points in place of one, which by itself changed their energies by up to 0.02 eV, except that a state with a trapped or a widely spread carrier kept one, and takes that change from a state without it. DD-RSH-CAM wasn't run in that cell, and its energies at those charges are given the same changes. Any other charge takes the change of the nearest one that was repeated without a trapped carrier. Where its own electron is spread and not trapped, that state takes the change of the one without it.", "As the Fermi level rises through the gap, the defect's charge goes from +1 to 0, then −1. (+1/0) lies 0.93 eV above the valence-band top and 0.45 eV below the conduction-band bottom. (0/−1) lies 1.21 eV above the valence-band top and 0.16 eV below the conduction-band bottom.", "Counting from the valence-band top, the study from r²SCAN+rVV10's energies, in HSE06's gap of 1.5 eV, has (+1/0) at 1.06 eV; (0/−1) at 1.34 eV. That puts (+1/0) 0.42 eV and (0/−1) 0.14 eV below HSE06's conduction-band bottom.", "At a charge of +1, it has 3 Mo at 2.70 Å and 6 S at 3.24 Å, where S had 3 Mo at 2.39 Å and 6 S at 3.17 Å, and lies 0.4 Å off the site. At a charge of 0, with one unpaired electron and 47% of the atoms' spin on one Mo, it has 3 Mo at 2.73 to 2.87 Å and 8 S at 3.20 to 3.31 Å, where S had 3 Mo at 2.39 Å and 6 S at 3.17 Å, and lies 0.4 Å off the site. At a charge of −1, with two unpaired electrons and 68% of the atoms' spin on three Mo, it has 3 Mo at 2.82 to 2.86 Å and 9 S at 3.24 to 3.29 Å, where S had 3 Mo at 2.39 Å and 6 S at 3.17 Å, and lies 0.4 Å off the site.", "In DD-RSH-CAM some of the charge is in a band at a charge of −3, so that state is left out.", "The defect's own relaxation in DD-RSH-CAM gained 0.00 eV at +1, 0.01 eV at 0 and 0.02 eV at −1.", "At a charge of 0 the defect can capture a hole from the valence-band top, which frees 0.93 eV. The atoms then move, by 1.7 amu^½ Å in mass-weighted distance, and give 0.15 eV to phonons, so the emission peaks at 0.77 eV. By the forces that set off that motion, the phonons' mean energy is 28 meV, and so the Huang–Rhys factor is 5.5. That makes the band 0.15 eV wide at half its height in the cold, and 0.22 eV at 300 K. The two states' parabolas cross 0.97 eV up, which is the classical barrier to capture without light. Any error in DD-RSH-CAM's gap passes into these energies. Stiff modes rule the phonons' mean energy, so the Huang–Rhys factor is a lower bound. This hybrid's light, as it's calculated here, wasn't checked against measurement."]}, "run_times": ["HSE06 single point, with a search for lower states, in our DFT code (54 atoms): 192 s on 8 vCPUs (AMD EPYC).", "HSE06 relaxation, with a search for lower states, in our DFT code, 6 runs (54 atoms): 106 to 1,310 s each on 8 vCPUs (AMD EPYC, Intel Xeon).", "HSE06 band edges of the host in our DFT code (6 atoms): 6 s on 16 vCPUs (AMD EPYC).", "HSE06 relaxation of the host's own cell in our DFT code (6 atoms): 13 s on 8 vCPUs (AMD EPYC).", "HSE06 band edges of the host in our DFT code (6 atoms): 16 s on 8 vCPUs (Intel Xeon).", "DD-RSH-CAM single point, with a search for lower states, in our DFT code (54 atoms): 242 s on 8 vCPUs (AMD EPYC).", "DD-RSH-CAM relaxation, with a search for lower states, in our DFT code, 6 runs (54 atoms): 112 to 1,539 s each on 8 vCPUs (AMD EPYC, Intel Xeon).", "DD-RSH-CAM band edges of the host in our DFT code (6 atoms): 6 s on 16 vCPUs (AMD EPYC).", "DD-RSH-CAM relaxation of the host's own cell in our DFT code (6 atoms): 11 s on 8 vCPUs (AMD EPYC).", "DD-RSH-CAM band edges of the host in our DFT code (6 atoms): 17 s on 8 vCPUs (Intel Xeon).", "HSE06 single point, with a search for lower states, in our DFT code (54 atoms): 9 s on one H200.", "DD-RSH-CAM single point, with a search for lower states, in our DFT code (54 atoms): 13 s on one H200.", "HSE06 single point of a reference in our DFT code, 2 runs (4 to 32 atoms): 17 to 44 s each on 8 vCPUs (AMD EPYC).", "r²SCAN+rVV10 single point, with a search for lower states, in our DFT code, 4 runs (54 atoms): 63 to 104 s each on 8 vCPUs (AMD EPYC, Intel Xeon).", "r²SCAN+rVV10 single point of a reference in our DFT code, 2 runs (4 to 32 atoms): 4 to 9 s each on 8 vCPUs (AMD EPYC, Intel Xeon).", "G₀W₀ of the host in our DFT code (6 atoms): 5 s on 32 vCPUs (AMD EPYC).", "G₀W₀ of a doped supercell in our DFT code (54 atoms): 46 s on 16 vCPUs (AMD EPYC)."]}